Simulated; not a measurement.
{"formula": "BiHfSe", "space_group": "P3m1", "property": "plasma frequency and Fermi velocity", "method": {"name": "r²SCAN+rVV10", "program": "The DFT code and BoltzTraP2 26.3.1", "known_error": "In our tests on 28 metals, its plasma frequencies missed the measured ones by 13% in the median and were mostly too high, most of all in the magnets Fe and FeSn, at 1.7 and 2.6 times the measured."}, "notes": ["BoltzTraP2 interpolated the bands from 767 irreducible k-points. The sums over the Fermi surface are at 300 K, without spin–orbit coupling. The plasma frequency is Drude's, unscreened. All electrons are taken to have one mean free path λ, which isn't calculated. Correlations that make electrons heavier are left out."], "structure": {"cell": {"a": 3.615, "c": 7.127}, "sites": [["Bi", "1a", 0, 0, 0], ["Hf", "1b", "1/3", "2/3", 0.3225], ["Se", "1c", "2/3", "1/3", 0.5423]], "relaxed_in": "r²SCAN+rVV10", "starting_structure": "a calculated one from the Alexandria database"}, "values": {"plasma_frequency_eV": 3.93, "rms_fermi_velocity_1e5_m_per_s": 6.05, "resistivity_times_mean_free_path_1e-16_ohm_m2": 21.0, "lowest_plasma_frequency_eV": 0.82, "highest_plasma_frequency_eV": 4.78, "resistivity_times_mean_free_path_along_best_axis_1e-16_ohm_m2": 14.5, "resistivity_times_mean_free_path_along_worst_axis_1e-16_ohm_m2": 211}, "ground_state": {"method": "r²SCAN+rVV10", "program": "dft", "energy_above_hull_meV_per_atom": 97, "magnetic_order": "none"}, "notes_on_the_results": {"notes": ["The plasma frequency is 4.78 eV in the ab plane and 0.82 along c, with a root mean square of 3.93. On their own k-mesh, these sums have 0.43 states per eV and atom at the Fermi level.", "The resistivity times λ is 14.5 × 10⁻¹⁶ Ω m² in the ab plane and 211 along c, with a harmonic mean of 21.0."]}, "run_times": {"this_property": ["r²SCAN+rVV10 single point with band energies, 4 runs (3 atoms, 726 k-points): from 13 s (bands at 293 k-points) to 26 s (bands at 320 k-points) on 4 vCPUs, summing to 85 s.", "r²SCAN+rVV10 single point with band energies (3 atoms, 726 k-points, bands at 767 k-points): 12 s on 16 vCPUs (AMD EPYC).", "BoltzTraP2, band interpolation and Boltzmann transport, 3 runs (3 atoms, 2 bands): from 6 s (119 irreducible k-points) to 9 s (767 irreducible k-points) on 4 vCPUs (AMD EPYC), summing to 22 s.", "Together these used 10 vCPU-minutes."]}}